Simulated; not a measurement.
{"formula": "Ba7Cl2F12", "space_group": "P-6", "property": "elastic stiffness", "method": {"name": "r²SCAN, from the stresses under strains of about 1% with the atoms relaxed, at 0 K", "program": "dft", "known_error": "In our tests of r²SCAN on semiconductors and insulators without moments, the bulk modulus was typically 6% from the measured one (167 crystals), and the shear modulus 4%, mostly too high (57)."}, "notes": ["The constants are the independent ones, in Voigt's notation, with x along a and y in the plane of a and b.", "The first three moduli are a polycrystal's, as Hill's means of Reuss's and Voigt's bounds, and they give the sound speeds and the Debye temperature. The hydrostatic bulk modulus is a single crystal's, in the limit of zero pressure. The minimum conductivity is Cahill's estimate of what vibrations alone would carry in the same solid fully disordered, at high temperature, and isn't the crystal's.", "An elastically stable crystal can still have unstable vibrations.", "The remaining notes are on the crystal's structure and ground state.", "The gap of a halide in r²SCAN is typically 25 to 35% too narrow, by our tests."], "values": {"bulk_modulus_GPa": 58.2, "shear_modulus_GPa": 24.8, "young_modulus_GPa": 65.1, "poisson_ratio": 0.31, "elastically_stable": true, "elastic_constants_GPa": {"C11": 93.5, "C12": 45.5, "C13": 39.4, "C33": 89.4, "C44": 24.7}, "density_g_per_cm3": 5.12, "hydrostatic_bulk_modulus_GPa": 58.1, "bulk_modulus_bounds_GPa": [58.1, 58.3], "shear_modulus_bounds_GPa": [24.8, 24.8], "universal_anisotropy_index": 0.02, "bulk_over_shear_modulus": 2.35, "young_moduli_along_x_y_z_GPa": [65.7, 65.7, 67.1], "linear_compressibilities_along_x_y_z_per_TPa": [5.36, 5.36, 6.46], "longitudinal_sound_speed_km_per_s": 4.22, "transverse_sound_speed_km_per_s": 2.2, "mean_sound_speed_km_per_s": 2.46, "debye_temperature_K": 272, "minimum_lattice_thermal_conductivity_W_per_m_K": 0.66}, "structure": {"cell": {"a": 10.638, "c": 4.166}, "sites": [["Ba", "1a", 0, 0, 0], ["Ba", "3j", 0.409, 0.1095, 0], ["Ba", "3k", 0.1128, 0.7112, 0.5], ["Cl", "1c", "1/3", "2/3", 0], ["Cl", "1f", "2/3", "1/3", 0.5], ["F", "3j", 0.1217, 0.2767, 0], ["F", "3j", 0.4314, 0.3688, 0], ["F", "3k", 0.0494, 0.4358, 0.5], ["F", "3k", 0.2159, 0.1179, 0.5]], "relaxed_in": "r²SCAN", "starting_structure": "a calculated one from the Materials Project"}, "ground_state": {"method": "r²SCAN", "program": "dft", "energy_above_hull_meV_per_atom": 2, "magnetic_order": "none"}, "run_times": {"this_property": ["r²SCAN relaxation in a fixed cell for the elastic constants, 5 runs (21 atoms, 63 k-points): from 14 s (2 steps) to 54 s (4 steps) on 16 vCPUs (AMD EPYC), summing to 2.5 min."]}}